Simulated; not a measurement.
{"formula": "LaPd4CuGa2", "space_group": "R-3m", "property": "relaxed structure and formation energy", "method": {"name": "r²SCAN", "program": "dft", "known_error": "On alloys and other crystals with few anions or none in our tests, it missed measured formation enthalpies by 0.05 eV per atom and volumes by 1.5% on average. Its competing phases and elements may have used any of our builds. Put on one zero, their energies agreed within 0.13 meV per atom in nine of ten, but about one magnetic run in fifty ended in another state."}, "notes": ["A learned potential took the relaxation's first steps, and DFT finished it. No distortion of lower symmetry was looked for, except any that an order of spins or orbitals brings, so the crystal may be unstable against one.", "The hull is built from a list of measured and predicted phases of these elements, in the same method. Most of those were relaxed by a learned potential and then loosely by DFT, which in a few left the potential's cell as it was.", "In our tests the cohesive energies of 22 transition metals missed by 0.4 eV per atom on average, and a compound carries its elements' errors in proportion.", "The states at the Fermi level are averaged over about 0.1 eV.", "A label such as Pd1 counts that element's sites, in the structure's order.", "The formation energy is relative to double hcp La, fcc Pd (ferromagnetic in r²SCAN, unlike the real metal; the moments lower that metal by about 10 meV per Pd atom), fcc Cu and α-Ga.", "Our list of phases has no other structure of this formula, so none was compared."], "values": {"formation_energy_eV_per_atom": -0.655, "energy_above_hull_meV_per_atom": 67, "cohesive_energy_eV_per_atom": 4.39, "band_gap_eV": 0.0, "states_at_fermi_level_per_eV_per_atom": 0.4, "unenhanced_sommerfeld_coefficient_mJ_per_K2_per_mol_of_atoms": 0.94, "density_g_per_cm3": 9.23, "volume_Å3_per_atom": 17.27, "magnetic_order": "none", "dimensions_of_bonding": 3, "is_polar": false, "nearest_neighbours_Å": {"Pd–Cu": 2.52, "Pd–Ga": 2.57, "La–Pd": 3.1}, "neighbours": {"La": "8 Pd (6 at 3.10 and 2 at 3.52 Å)", "Pd1": "4 Ga (3 at 2.60 and 1 at 2.67 Å), 3 Cu at 2.61 Å, 6 Pd (3 at 2.94 and 3 at 3.04 Å) and 1 La at 3.52 Å", "Pd2": "1 Cu at 2.52 Å, 3 Ga at 2.57 Å, 3 Pd at 2.94 Å and 3 La at 3.10 Å", "Cu": "8 Pd (2 at 2.52 and 6 at 2.61 Å) and 6 Ga at 3.02 Å", "Ga": "7 Pd (3 at 2.57, 3 at 2.60 and 1 at 2.67 Å) and 3 Cu at 3.02 Å"}, "shortest_distances_of_other_pairs_Å": {"La–Ga": 3.61}, "lowest_mixture_of_other_formulas": [{"formula": "LaPd6Ga4", "space_group": "P-6m2", "share_of_atoms": 0.458, "formation_energy_eV_per_atom": -0.795, "structure_is_from": "Alexandria"}, {"formula": "LaPd4Ga", "space_group": "Cmmm", "share_of_atoms": 0.25, "formation_energy_eV_per_atom": -0.835, "structure_is_by_analogy": true}, {"formula": "LaPd2Ga", "space_group": "Pnma", "share_of_atoms": 0.167, "formation_energy_eV_per_atom": -0.898, "structure_is_from": "the Materials Project"}, {"formula": "Cu", "share_of_atoms": 0.125}], "energy_above_that_mixture_meV_per_atom": 67}, "structure": {"cell": {"a": 4.247, "c": 26.526}, "sites": [["La", "3a", 0, 0, 0], ["Pd", "6c", 0, 0, 0.1328], ["Pd", "6c", 0, 0, 0.4049], ["Cu", "3b", 0, 0, 0.5], ["Ga", "6c", 0, 0, 0.2333]], "relaxed_in": "r²SCAN", "before_relaxation": {"source": "a calculated one from the Alexandria database", "space_group": "R-3m", "cell": {"a": 4.304, "c": 26.488}, "sites": [["La", "3a", 0, 0, 0], ["Pd", "6c", 0, 0, 0.1315], ["Pd", "6c", 0, 0, 0.4035], ["Cu", "3b", 0, 0, 0.5], ["Ga", "6c", 0, 0, 0.2338]]}}, "notes_on_the_results": {"notes": ["No lower state came from starting with parallel spins."]}, "run_times": {"relaxation_and_ground_state": ["The learned potential PET-MAD, first guess at the structure, which DFT may not use (8 atoms): 11 s on 4 vCPUs (Intel Xeon).", "r²SCAN single point, 5 runs (8 atoms): from 7 s (81 k-points, spin-polarised) to 21 s (338 k-points, spin-polarised, light settings) on 4 vCPUs (AMD EPYC), summing to 68 s.", "r²SCAN relaxation (8 atoms, 338 k-points, 5 steps): 6 s on 16 vCPUs (AMD EPYC).", "r²SCAN single point with band energies (8 atoms, 392 k-points, bands at 180 k-points): 9 s on 16 vCPUs (AMD EPYC).", "Together these used 9.3 vCPU-minutes."]}}